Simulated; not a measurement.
{"formula": "La(CN2)Cl", "space_group": "P2_1/m", "property": "electric field gradients and quadrupole couplings", "method": {"name": "r²SCAN", "program": "dft", "known_error": "In our tests on 74 crystals, 83 quadrupole couplings of various elements lay typically 10% from the measured ones, and within 25% four times in five, though small ones can be far off."}, "notes": ["The gradients are for atoms at rest. Vzz is the tensor's principal value of largest size. A coupling is the size of eQVzz/h, for the isotope's tabulated quadrupole moment Q (Stone, IAEA, INDC(NDS)-0833, 2021). A site's number counts its element's sites in the structure's order.", "The remaining notes are on the crystal's structure and ground state.", "The gap in r²SCAN is typically 20 to 30% too narrow, by our tests."], "caution": "Some of these results are doubtful; see the notes after them.", "values": {"sites": {"La": {"Vzz_1e21_V_per_m2": -12.4, "asymmetry": 0.2, "isotope": "139La", "quadrupole_coupling_size_MHz": 61.7, "highest_NQR_line_MHz": 13.2}, "C": {"Vzz_1e21_V_per_m2": -4.08, "asymmetry": 0.18}, "N1": {"Vzz_1e21_V_per_m2": 1.66, "asymmetry": 0.32, "isotope": "14N", "quadrupole_coupling_size_MHz": 0.822, "highest_NQR_line_MHz": 0.683}, "N2": {"Vzz_1e21_V_per_m2": 0.62, "asymmetry": 0.86, "isotope": "14N", "quadrupole_coupling_size_MHz": 0.308, "highest_NQR_line_MHz": 0.297}, "Cl": {"Vzz_1e21_V_per_m2": 2.3, "asymmetry": 0.88, "Vzz_axis": "along c", "isotope": "35Cl", "quadrupole_coupling_size_MHz": 4.55, "highest_NQR_line_MHz": 2.55}}}, "structure": {"cell": {"a": 5.338, "b": 4.035, "c": 7.589, "beta": 100.43}, "sites": [["La", "2e", 0.1781, 0.25, 0.236], ["C", "2e", 0.3466, 0.25, 0.8588], ["N", "2e", 0.1225, 0.25, 0.881], ["N", "2e", 0.5676, 0.25, 0.841], ["Cl", "2e", 0.7445, 0.25, 0.4567]], "relaxed_in": "r²SCAN", "starting_structure": "a measured one from the Crystallography Open Database"}, "ground_state": {"method": "r²SCAN", "program": "dft", "energy_above_hull_meV_per_atom": 0, "magnetic_order": "none"}, "notes_on_the_results": {"notes": ["By Löwdin's projections, Cl's p orbital along the axis of Vzz holds 1.79 electrons, and the two across it 1.83 each on average. These counts move charge from anions to cations, so they compare only between sites with like neighbours, and to about 0.03 electron. In our tests an imbalance of under 0.2 electron followed the gradient poorly.", "Where the asymmetry is near 1, Vzz's sign and axis say little."]}, "run_times": {"this_property": ["r²SCAN single point with electric field gradients (10 atoms, 240 k-points): 11 s on 4 vCPUs (AMD EPYC).", "r²SCAN single point (10 atoms, 240 k-points): 14 s on 4 vCPUs (AMD EPYC).", "Together these used 1.7 vCPU-minutes."]}}